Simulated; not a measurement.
{"film": "amorphous Ga–Zn oxide (Ga:Zn = 1:1)", "defect": "one added H", "method": "Plane-wave PAW DFT in VASP 6.6.1, with the potentials In_d, Ga_d_GW, Zn, O and H, at 450 eV, in a periodic amorphous cell of about 72 metal atoms, made self-consistent at the one k-point (¼, ¼, ¼). Each run begins with a rough one in PBEsol, which in a charged cell gives a BRMIX warning, as it starts from neutral atoms. Every run is a single point at a structure that r²SCAN relaxed in our DFT code, in a cell that a learned potential had quenched. A defect's structure is a minimum from a search about one site. It needn't be the lowest there, nor its charge the stable one. The cell has one defect for about 100 O, and a uniform background cancels any charge. Its O are matched to the perfect film's by the least movement, which also names any vacant site, and a distance from the defect is from the nearest of that site and its H. r²SCAN and LAK are meta-GGAs, and HSE06 is a screened hybrid. A shift is a core electron's binding energy, as XPS sees it, less its element's mean in the perfect cell. An initial-state shift has no hole, and is that of the depth of r²SCAN's 1s level, for the metals too. A shift with the hole comes from the cost in total energy of taking an electron from one atom's O 1s, In 3d, Ga 2p or Zn 2p shell and out of the cell, while the valence electrons relax, without spin, and the atoms and the other core electrons are held. That cost less the 1s level's depth is set against its mean over eight O, or two atoms of that metal, drawn at random from the perfect cell, and the difference is added to the initial-state shift. A defect's cell is aligned with the perfect one on the levels of the half of the atoms that lie furthest from the defect. The atoms described are any hydroxyl's O, the nearest metal to any H on metal and, where electrons are trapped, the nearby metal or pair of metals whose spheres gain most s electrons in r²SCAN. Beside an H, those must also match the metals that hold the electrons in our DFT code. If that leaves no O or no metal, the most changed one is added, which is that within 4 Å whose 1s level the defect moves most, up or down. In, Ga and Zn count as bonded to O within 2.65, 2.35 and 2.5 Å, and to H within 2.45, 2.2 and 2.25, and H to O within 1.3.", "film's_making": "The film is modelled by 8 cubic, periodic and stoichiometric cells of 162 atoms, with no surface and no hydrogen of their own. A learned potential cooled each from a melt, at 10 K/ps from 1,900 to 700 K, at no pressure. r²SCAN relaxed the cells to zero pressure, though a cube keeps a shear stress of about 1 GPa, and aged them: it put a vacancy (neutral, and +2) or a proton at each O, or a hydride beside each metal atom, relaxed, undid that and relaxed again, and kept any form that was over 0.04 eV lower with no O–O or metal–metal bond. A wider search can still find lower ones. A sputtered or ALD film isn't made so, and its structure may differ.", "known_errors": "An initial-state shift can have the wrong sign beside a defect: in our first 450 or so defects, r²SCAN's hole added 0.4 to 1.0 eV at a hydroxyl, and took 0.3 to 1.0 eV from a metal with trapped electrons, 0.2 ± 0.1 from a hydride's metal and 0.1 ± 0.2 from an O beside a vacancy. Beside a charged defect that was alone, with no free carriers, the shifts would be roughly 0.2 eV higher for each positive charge and lower for each negative one, which can be 100% of them, and that isn't added. The few drawn atoms leave the zero of the shifts with a hole unsure by about 0.04 eV, or 8% of a shift of 0.5 eV. In five defects' cells, a cutoff of 600 eV or four k-points moved r²SCAN's shifts by at most 0.01 eV, or 2% of their mean size. Between gases, such shifts were within about 5% of those of PySCF with all electrons, though each metal had only two or three gases. No larger cell was tried, and no second code has repeated a film.", "lab_check": "Against hydroxyls' measured O 1s shifts in eight crystalline hydroxides and oxyhydroxides, r²SCAN's were 14% (0.16 eV) off on average, mostly too small, which passes our bar of 25%. LAK's and HSE06's were 12% off. In amorphous InGaZnO₄, ZnGa₂O₄ and ZnAl₂O₄, seven separations of O 1s from a metal's line, less the same in that metal's own oxide, were 92% (0.23 eV) off in r²SCAN, which misses that bar, though the sources themselves scatter by 0.1 to 0.3 eV. The shifts of metal–metal bonds in GaSe and InSe had the right sign and were 33% too small, but are too few for a test. No shift at a vacancy or a hydride was checked.", "series": "XPS shifts: added H atoms in amorphous Ga–Zn oxide (Ga:Zn = 1:1)", "cell": {"name": "cell 2, site 102", "atoms_with_no_defect": "Ga36 Zn36 O90", "side_Å": 12.53, "film's_density_g/cm³": 5.17}, "charge": "−1", "hydrogen_is": "a hydroxyl", "atoms_within_4_Å_of_the_defect_or_described_below,_by_their_numbers_in_this_cell,_xyz_in_Å": "H 162: 0.00 0.00 0.00; O 78: -0.11 0.52 -0.81; O 134: -0.35 -1.46 1.18; O 109: 1.85 -1.38 -0.57; O 102: 1.76 1.17 1.10; Ga 29: 1.25 -0.23 -2.02; Zn 64: -1.41 1.98 -0.24; Ga 31: -2.17 -1.28 0.92; Ga 25: 0.70 -2.66 0.23; O 116: -2.76 0.22 -0.05; Ga 19: 2.71 -0.39 0.76; Ga 34: -2.18 -0.30 -1.91; O 143: -1.00 2.22 1.71; Ga 24: 0.59 1.72 2.46; O 140: 2.50 1.15 -1.58; Ga 23: 2.24 2.36 -0.23; Zn 46: -0.42 -1.18 3.16; O 106: 0.12 0.09 -3.50; O 99: -1.97 1.49 -2.51; O 131: 2.36 -1.19 2.34; O 108: 0.82 3.47 -0.41; Zn 61: -1.61 -2.64 -1.98; O 96: -0.25 -3.59 -0.99; O 138: -2.43 -0.98 2.73; O 110: 0.59 0.41 3.76", "about_this_form": ["Its H is bonded as at charge +1, and metals nearby trap the two further electrons. Except in Ga-rich films with no In, such forms nearly always lie over their site's form at +1 in HSE06, even with the Fermi level at the conduction edge.", "The film doesn't go back once this defect is undone, so its changes include a lasting rearrangement."], "atoms": [{"line": "O 1s of atom 78", "is": "a hydroxyl's O", "neighbours_(and_how_many_O_each_metal_has)": "Ga at 1.97 Å (5 O), Zn at 2.04 Å (5 O); H at 0.974 Å", "from_the_defect_Å": 0.97, "in_the_perfect_film": "Ga at 1.83 Å (4 O), Ga at 1.94 Å (5 O), Zn at 2.03 Å (4 O)", "moved_from_there_Å": 1.94, "initial-state_shift_in_r²SCAN_eV": 0.11, "of_which_the_change_from_the_perfect_film_eV": 0.36, "shift_with_the_hole_eV": {"r²SCAN": 0.68, "LAK": 0.8, "HSE06": 0.67}}, {"line": "Ga 2p of atom 34", "is": "a metal with a share of the trapped electrons", "neighbours": "O at 1.89, 2.01 and 2.05 Å; nearest metal Zn at 2.41 Å", "from_the_defect_Å": 2.92, "in_the_perfect_film": "O at 1.83, 1.83, 1.86 and 1.92 Å; nearest metal Ga at 3.04 Å", "moved_from_there_Å": 0.34, "s_electrons_gained_in_r²SCAN": 0.16, "initial-state_shift_in_r²SCAN_eV": -0.25, "of_which_the_change_from_the_perfect_film_eV": -0.33, "shift_with_the_hole_eV": {"r²SCAN": -0.71, "LAK": -0.72, "HSE06": -0.78}}, {"line": "Zn 2p of atom 61", "is": "a metal with a share of the trapped electrons", "neighbours": "O at 1.93, 2.08 and 2.14 Å; nearest metal Ga at 2.41 Å", "from_the_defect_Å": 3.67, "in_the_perfect_film": "O at 1.92, 1.99, 2.03 and 2.12 Å; nearest metal Ga at 3.07 Å", "moved_from_there_Å": 0.39, "s_electrons_gained_in_r²SCAN": 0.09, "initial-state_shift_in_r²SCAN_eV": 0.2, "of_which_the_change_from_the_perfect_film_eV": 0.21, "shift_with_the_hole_eV": {"r²SCAN": -0.42, "LAK": -0.48, "HSE06": -0.48}}], "other_atoms_within_4_Å": {"columns": "the atom (and its neighbours), its distance from the defect in Å, its initial-state shift in r²SCAN, and the change in that from the perfect film, in eV", "rows": ["O 134 (Ga2Zn) 1.91 0.06 0.44", "O 109 (Ga3) 2.38 0.31 0.19", "O 102 (Ga3) 2.38 0.27 -0.07", "Ga 29 (5 O) 2.39 0.25 -0.03", "Zn 64 (5 O, was 4 O) 2.44 0.14 -0.24", "Ga 31 (4 O) 2.68 -0.12 0.27", "Ga 25 (4 O) 2.76 -0.10 0.21", "O 116 (Ga2Zn2, was Ga2Zn) 2.77 0.17 0.07", "Ga 19 (4 O) 2.84 0.14 0.10", "O 143 (Ga2Zn) 2.98 0.12 -0.16", "Ga 24 (4 O) 3.06 0.17 -0.01", "O 140 (Ga3) 3.17 0.61 -0.05", "Ga 23 (4 O) 3.26 0.09 -0.03", "Zn 46 (4 O) 3.40 0.28 0.19", "O 106 (Ga3) 3.51 0.04 0.11", "O 99 (Ga3Zn, was Ga2Zn) 3.52 -0.49 -0.44", "O 131 (Ga3) 3.54 -0.17 0.10", "O 108 (Ga2Zn, was Ga2Zn2) 3.59 0.17 -0.53", "O 96 (GaZn2) 3.74 -0.49 0.05", "O 138 (Ga2Zn) 3.79 -0.21 0.13", "O 110 (Ga2Zn) 3.82 0.46 0.04"]}, "initial-state_shifts_in_r²SCAN_of_the_cell's_89_O_other_than_a_hydroxyl's": {"mean_change_from_the_perfect_film_of_the_13_within_4_Å_eV": -0.01, "greatest_eV": {"here": 0.81, "at_the_same_sites_in_the_perfect_film": 0.87}, "number_over_+0.8_eV": {"here": 1, "at_the_same_sites_in_the_perfect_film": 2}}, "rough_addition_to_the_shifts_beside_the_defect_if_it_were_alone,_with_no_background_or_free_carriers,_as_a_point_charge_in_the_film's_calculated_static_permittivity_eV": -0.25, "mean_seconds_for_one_hole_on_16_vCPUs,_with_the_last_two_starting_from_r²SCAN's_orbitals": {"the start in PBEsol": 259, "r²SCAN": 358, "LAK": 371, "HSE06": 2794}, "run_times": ["r²SCAN ground state, with core levels and field gradients, in VASP, 2 runs (162 to 163 atoms): 311 to 400 s each on 16 vCPUs (Intel Xeon).", "single points with a core hole in r²SCAN, then LAK, then HSE06, in VASP, 3 runs (163 atoms): 2,797 to 4,845 s each on 16 vCPUs (AMD EPYC).", "LAK ground state, with core levels and field gradients, in VASP (163 atoms): 381 s on 16 vCPUs (Intel Xeon).", "HSE06 ground state, with core levels and field gradients, in VASP (163 atoms): 3,116 s on 16 vCPUs (AMD EPYC)."]}